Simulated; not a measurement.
{"formula": "RbNi(CN)2Br", "space_group": "I4/mmm", "property": "band gap", "method": {"name": "HSE06, without phonons or spin–orbit coupling", "program": "dft", "known_error": "In our tests on 44 magnetic insulators of 3d metals, HSE06 missed the measured gap, mostly an edge of absorption, by 0.7 eV on average, and was usually too wide."}, "notes": ["Whether the gap is direct is judged in the zone of the magnetic cell, which is twice as large as the crystal's primitive cell and folds its bands.", "Excitations within a partly filled d shell can absorb light far below this gap.", "The remaining notes are on the crystal's structure and ground state.", "r²SCAN can choose the wrong magnetic order, or give one to a crystal that really has none."], "values": {"band_gap_eV": 3.59, "gap_type": "indirect", "least_direct_gap_eV": 3.83}, "structure": {"cell": {"a": 7.068, "c": 11.517}, "sites": [["Rb", "4d", 0, 0.5, 0.25], ["Ni", "2a", 0, 0, 0], ["Ni", "2b", 0, 0, 0.5], ["C", "8h", 0.183, 0.183, 0], ["N", "8h", 0.2992, 0.2992, 0], ["Br", "4e", 0, 0, 0.2714]], "relaxed_in": "r²SCAN", "starting_structure": "a calculated one from the Materials Project"}, "ground_state": {"method": "r²SCAN", "program": "dft", "energy_above_hull_meV_per_atom": 178, "band_gap_eV": 1.81, "magnetic_order": "antiferromagnetic"}, "run_times": {"this_property": ["HSE06 single point with band energies (28 atoms, 15 k-points, bands at 6 k-points, spin-polarised): 80 s on 16 vCPUs (AMD EPYC)."]}}